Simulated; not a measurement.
{"formula": "Pd2Au2Zn3", "space_group": "C2/m", "property": "Bader charges", "method": {"name": "r²SCAN, with Bader's analysis of the density", "program": "our DFT code", "known_error": "In our tests on over 100 crystals, our DFT code's and VASP's mean charges of an element differed by 0.01 e in the median, and by about 0.3 e at most, in perchlorates, where our DFT code's match a calculation with all the electrons."}, "notes": ["A Bader charge is not an oxidation state: in a salt it's usually smaller, and in an alloy it also counts how the atoms share the space.", "Our own script averages the atoms' charges, and gives any maximum of the density on a bond between two like atoms of a non-metal or metalloid to those atoms.", "Electrons between the atoms, as in an electride, count as an atom's unless the density has a maximum there.", "The values leave out spin–orbit coupling."], "values": {"mean_charges_e": {"Pd": -0.37, "Au": -0.44, "Zn": 0.55}, "mean_basin_volumes_Å3": {"Pd": 17.3, "Au": 21.3, "Zn": 11.5}}, "structure": {"cell": {"a": 7.998, "b": 4.027, "c": 7.872, "beta": 118.4}, "sites": [["Pd", "4i", 0.2583, 0, 0.8764], ["Au", "4i", 0.241, 0, 0.3765], ["Zn", "2a", 0, 0, 0], ["Zn", "4i", 0.4891, 0, 0.2528]], "relaxed_in": "r²SCAN", "starting_structure": "a calculated one from the Alexandria database"}, "ground_state": {"method": "r²SCAN", "program": "our DFT code", "energy_above_hull_meV_per_atom": 48, "magnetic_order": "none"}, "run_times": {"this_property": ["Our DFT code, r²SCAN single point with Bader charges (7 atoms, 800 k-points): 37 s on 4 vCPUs (AMD EPYC)."]}}